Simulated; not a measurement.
{"material": "amorphous SiO₂/largely crystalline HfO₂ with an oxide layer of 50% Sc and 50% Te", "family": "dipole layers between amorphous silica and largely crystalline hafnia", "design": {"dopant": "Sc", "codopant": "Te", "share": 50}, "added_cations_1e14_per_cm2": {"Sc": 3.63, "Te": 3.63}, "method": "Learned potentials made this structure. NEP89 quenched the two films, and PET-MAD relaxed them, and then, with every mass set to 25 u, melted the middle of the stack at 5000 K, held it at 3200 K for 4.5 ps, cooled it to 1400 K in 9 ps and then to 100 K, and relaxed it. r²SCAN at 500 eV (PAW, Γ point, dipole correction) then relaxed it for up to 12 steps, towards 0.12 eV/Å. Atoms tagged 0 stayed where the potentials put them, and those tagged 2 moved as one body. The undoped stacks' and crystalline oxides' values were calculated beforehand in the DFT code, with the same PAW files. A threshold shift is the vacuum step of a blank, which is the same stack with a layer of HfO₂, less this stack's.", "check_against_measurements": "This method missed its check: for six elements, differences between mean shifts were 0.32 V off, where 0.25 was allowed and predicting no change gives 0.44. That supports a large change's direction, and not its size. The other quantities are unchecked. Measured with Sc alone, in other stacks: −0.05 V for a whole film of its oxide, with fixed charge taken out (Adachi et al., ECS Transactions 11(4), 157, 2007). No measured shift was compared for Te.", "limits": "There is no silicon channel, gate metal or fixed charge, and the layer was put at the interface by hand. The potentials have no explicit long-range electrostatics. PET-MAD's energies favour large dipoles more than r²SCAN's do, so it probably exaggerates differences between layers. The slab's free faces can set its gap. The melt's height is fixed by an assumed volume for each oxide, which the added thickness mostly repeats.", "note": "This is one small glass. Its step scatters from glass to glass by 0.6 to 1.2 V, depending on the layer, so only the mean of many is a prediction. A state's shares are as the DFT code divides it among the atoms, and another division would give other shares.", "zero_of_the_shifts": "The blank only adds HfO₂ to HfO₂, which should shift nothing, yet its vacuum step lies 0.26 ± 0.05 V from that of the stack with no layer, for an unknown cause. So the zero of these shifts is unsure by about that much, and those from the blank were mostly more negative than the measured ones.", "threshold_shift_of_all_cells_V": {"mean": -0.511, "standard_error": 0.065, "cells": 126, "mean_from_the_stack_with_no_layer": -0.248}, "r2SCAN": {"vacuum_step_hafnia_less_silica_eV": -1.029, "slab_gap_eV": 3.53, "highest_filled_state_shares": {"Si": 0.0, "O": 0.95, "Hf": 0.05, "Sc": 0.0, "Te": 0.0}, "lowest_empty_state_shares": {"Si": 0.02, "O": 0.47, "Hf": 0.05, "Sc": 0.01, "Te": 0.45}, "threshold_shift_V": -0.766, "largest_force_left_eV_per_angstrom": 0.114, "dopants": {"Sc": {"effective_coordination_number": 4.21, "oxygen_bond_angstrom": 2.017, "share_of_its_oxygens_on_Si": 0.33, "share_of_its_oxygens_on_Hf": 0.33}, "Te": {"effective_coordination_number": 3.03, "oxygen_bond_angstrom": 1.9, "share_of_its_oxygens_on_Si": 0.33, "share_of_its_oxygens_on_Hf": 0.25}}, "Si_O_Si_bridges": 43, "oxygens_on_one_Si": 10, "O_O_bonds": 0}, "structure_from_the_learned_potentials": {"cell_angstrom": [10.5, 10.5, 29.0], "elements": "Si O O Si O O Si O O O O O O O O O O O Si Si O Si O O O O Si Si O O Si O O Si Si O Si O Si Si O O O O Si Si O O O O O O O Si Si O O O Si Si Si O O Si O O O Si O O O Si O O O O Hf O O O O Hf O O O O Hf O O O O O O Hf O Hf O O Hf O O O O Hf Hf Hf Hf Hf O Hf Hf Hf Hf O Hf Hf Hf O Hf O O O O Hf O Hf O O O O O O O O O O Hf O O Hf O Hf O O Sc O O O Te O Sc Sc O O Sc O Te Te O Te O O O O O O", "tags": "0010011010001101100100001001101110110010011110000110110111001001011101011112112111121122221212222122122211212111212211221112211122121222112221121111111111111111111111", "positions_angstrom": [[9.808, 4.388, 5.872], [6.827, 3.411, 7.666], [7.893, 5.498, 11.488], [0.954, 9.727, 6.32], [6.502, 7.398, 5.324], [4.913, 6.799, 9.729], [2.993, 4.528, 9.081], [2.878, 5.903, 8.228], [8.397, 7.488, 9.698], [0.759, 0.532, 5.334], [5.803, 4.938, 5.876], [9.678, 7.114, 7.328], [5.312, 5.912, 12.067], [3.911, 10.038, 10.832], [9.866, 4.404, 7.487], [3.017, 8.387, 8.991], [8.677, 0.49, 14.516], [4.779, 7.23, 7.161], [6.358, 0.833, 6.308], [8.346, 0.832, 12.891], [8.28, 4.0, 5.478], [10.03, 7.358, 5.765], [0.396, 3.266, 5.38], [7.738, 0.859, 7.207], [6.22, 4.125, 10.177], [0.888, 8.255, 5.639], [6.811, 3.658, 6.07], [9.02, 6.379, 10.733], [0.612, 1.365, 11.223], [4.859, 0.7, 7.024], [10.433, 4.258, 8.999], [3.114, 7.588, 11.475], [3.852, 2.061, 11.482], [3.263, 0.778, 7.458], [5.776, 3.191, 8.948], [3.264, 4.997, 10.639], [3.914, 7.117, 8.504], [10.159, 9.804, 7.342], [4.162, 1.068, 10.25], [6.037, 6.415, 6.519], [4.265, 3.652, 8.485], [0.688, 3.688, 12.177], [5.57, 1.651, 9.563], [1.52, 3.861, 8.99], [4.11, 6.333, 11.078], [0.844, 1.93, 6.185], [7.196, 6.24, 7.678], [6.655, 10.052, 5.327], [10.175, 5.834, 5.198], [9.266, 10.21, 11.999], [10.143, 5.629, 9.849], [2.39, 1.992, 6.748], [9.738, 7.198, 11.956], [10.387, 10.466, 10.766], [7.415, 8.677, 5.721], [6.758, 0.75, 12.782], [9.658, 3.168, 9.94], [3.094, 1.049, 9.028], [9.21, 0.554, 7.854], [8.287, 7.394, 8.096], [0.712, 8.58, 15.477], [6.299, 2.237, 5.463], [8.869, 8.301, 5.077], [2.76, 8.903, 10.52], [10.222, 1.77, 7.384], [6.312, 3.671, 12.826], [8.91, 2.259, 12.355], [6.442, 4.749, 11.662], [7.6, 8.695, 7.363], [9.395, 0.265, 9.482], [2.43, 9.941, 6.988], [10.162, 2.735, 11.43], [6.341, 2.721, 20.05], [2.837, 7.993, 20.15], [6.586, 10.191, 16.454], [6.317, 9.001, 23.912], [6.257, 4.247, 18.563], [2.766, 5.431, 20.243], [2.819, 9.004, 23.914], [9.841, 2.746, 20.076], [8.072, 3.19, 18.327], [9.95, 9.428, 18.423], [6.36, 5.489, 20.223], [4.564, 6.598, 21.909], [1.174, 5.559, 18.164], [4.479, 8.252, 18.188], [4.562, 2.6, 23.486], [9.815, 6.562, 23.871], [1.066, 9.323, 22.1], [2.815, 3.749, 23.923], [8.14, 5.793, 18.217], [6.313, 1.308, 23.857], [9.861, 7.988, 19.96], [2.816, 10.438, 22.38], [1.058, 1.353, 21.901], [6.318, 10.439, 22.384], [4.561, 1.348, 21.9], [9.879, 5.467, 20.209], [9.817, 10.442, 22.387], [9.817, 9.006, 23.918], [1.19, 8.259, 18.287], [4.566, 9.321, 22.095], [8.066, 1.352, 21.904], [4.567, 7.854, 23.49], [1.075, 1.616, 19.77], [8.129, 1.673, 19.775], [1.063, 2.6, 23.491], [2.906, 4.16, 18.59], [6.31, 3.749, 23.913], [1.096, 6.859, 19.792], [8.047, 7.041, 19.806], [9.855, 4.205, 18.601], [8.068, 7.855, 23.491], [2.033, 9.577, 15.55], [6.314, 5.189, 22.39], [2.814, 5.19, 22.396], [4.549, 6.862, 19.807], [5.168, 2.534, 15.192], [1.066, 7.857, 23.496], [9.814, 1.31, 23.861], [4.618, 3.016, 18.248], [2.802, 0.198, 20.296], [2.973, 4.267, 16.354], [9.816, 5.192, 22.397], [8.069, 6.601, 21.908], [2.808, 9.447, 18.706], [9.754, 0.216, 20.161], [6.448, 0.206, 20.03], [8.066, 4.075, 22.103], [8.07, 9.323, 22.098], [6.236, 8.011, 20.007], [2.816, 6.562, 23.867], [1.177, 0.263, 18.281], [2.812, 1.307, 23.851], [1.065, 4.076, 22.109], [6.319, 6.559, 23.861], [6.122, 9.422, 18.45], [4.531, 5.504, 18.363], [4.561, 4.072, 22.098], [8.064, 2.603, 23.49], [9.813, 3.752, 23.923], [4.604, 1.623, 19.774], [2.852, 2.698, 20.028], [1.062, 6.603, 21.913], [5.238, 1.99, 13.149], [10.01, 9.064, 16.416], [1.167, 9.421, 10.653], [0.112, 8.675, 13.926], [4.548, 4.313, 15.133], [3.4, 3.708, 13.684], [8.122, 5.531, 16.221], [2.183, 2.493, 12.742], [3.533, 0.795, 13.759], [1.08, 3.08, 18.27], [1.14, 5.255, 16.164], [8.009, 8.598, 18.362], [8.893, 8.072, 13.44], [2.617, 0.93, 15.396], [8.671, 0.684, 17.813], [7.732, 1.111, 16.151], [9.805, 4.523, 16.464], [4.447, 0.255, 18.299], [8.622, 6.655, 14.628], [1.223, 1.778, 14.489], [6.434, 4.594, 16.494], [1.222, 7.061, 15.613]]}, "structure_after_r2SCAN": {"cell_angstrom": [10.5, 10.5, 29.0], "elements": "Si O O Si O O Si O O O O O O O O O O O Si Si O Si O O O O Si Si O O Si O O Si Si O Si O Si Si O O O O Si Si O O O O O O O Si Si O O O Si Si Si O O Si O O O Si O O O Si O O O O Hf O O O O Hf O O O O Hf O O O O O O Hf O Hf O O Hf O O O O Hf Hf Hf Hf Hf O Hf Hf Hf Hf O Hf Hf Hf O Hf O O O O Hf O Hf O O O O O O O O O O Hf O O Hf O Hf O O Sc O O O Te O Sc Sc O O Sc O Te Te O Te O O O O O O", "tags": "0010011010001101100100001001101110110010011110000110110111001001011101011112112111121122221212222122122211212111212211221112211122121222112221121111111111111111111111", "positions_angstrom": [[9.808, 4.388, 5.872], [6.827, 3.411, 7.666], [7.989, 5.55, 11.456], [0.954, 9.727, 6.32], [6.502, 7.398, 5.324], [4.937, 6.763, 9.7], [3.007, 4.535, 9.086], [2.878, 5.903, 8.228], [8.414, 7.52, 9.687], [0.759, 0.532, 5.334], [5.803, 4.938, 5.876], [9.678, 7.114, 7.328], [5.398, 5.89, 12.033], [4.029, 10.047, 10.798], [9.866, 4.404, 7.487], [3.092, 8.416, 8.975], [9.23, 0.432, 14.43], [4.779, 7.23, 7.161], [6.358, 0.833, 6.308], [8.72, 0.776, 12.872], [8.28, 4.0, 5.478], [10.03, 7.358, 5.765], [0.396, 3.266, 5.38], [7.738, 0.859, 7.207], [6.28, 4.145, 10.134], [0.888, 8.255, 5.639], [6.811, 3.658, 6.07], [9.105, 6.438, 10.699], [0.804, 1.373, 11.057], [4.859, 0.7, 7.024], [10.468, 4.283, 8.988], [3.224, 7.603, 11.468], [4.031, 2.085, 11.433], [3.263, 0.778, 7.458], [5.787, 3.203, 8.933], [3.299, 4.996, 10.641], [3.914, 7.117, 8.504], [10.159, 9.804, 7.342], [4.24, 1.071, 10.206], [6.037, 6.415, 6.519], [4.265, 3.652, 8.485], [0.971, 3.65, 12.162], [5.64, 1.648, 9.506], [1.546, 3.862, 8.961], [4.175, 6.317, 11.074], [0.844, 1.93, 6.185], [7.196, 6.24, 7.678], [6.655, 10.052, 5.327], [10.175, 5.834, 5.198], [9.563, 10.162, 11.963], [10.197, 5.678, 9.787], [2.39, 1.992, 6.748], [9.903, 7.257, 11.843], [10.553, 10.48, 10.67], [7.415, 8.677, 5.721], [7.14, 0.642, 12.805], [9.757, 3.218, 9.997], [3.13, 1.058, 9.028], [9.21, 0.554, 7.854], [8.287, 7.394, 8.096], [1.478, 8.365, 15.196], [6.299, 2.237, 5.463], [8.869, 8.301, 5.077], [2.872, 8.911, 10.51], [10.222, 1.77, 7.384], [6.519, 3.668, 12.741], [9.215, 2.236, 12.39], [6.557, 4.78, 11.598], [7.6, 8.695, 7.363], [9.447, 0.276, 9.474], [2.43, 9.941, 6.988], [10.418, 2.732, 11.41], [7.222, 2.47, 19.781], [3.695, 7.745, 19.891], [7.36, 9.836, 16.241], [7.206, 8.746, 23.649], [7.122, 3.99, 18.306], [3.641, 5.194, 19.989], [3.708, 8.748, 23.651], [10.717, 2.5, 19.807], [8.951, 2.938, 18.042], [10.79, 9.162, 18.176], [7.261, 5.226, 19.966], [5.452, 6.343, 21.647], [2.011, 5.32, 17.915], [5.336, 7.983, 17.947], [5.45, 2.345, 23.223], [10.704, 6.307, 23.608], [1.954, 9.067, 21.838], [3.704, 3.493, 23.661], [8.983, 5.52, 17.929], [7.202, 1.052, 23.594], [10.725, 7.737, 19.707], [3.704, 10.182, 22.118], [1.946, 1.097, 21.638], [7.206, 10.183, 22.121], [5.45, 1.092, 21.638], [10.738, 5.218, 19.94], [10.705, 10.187, 22.124], [10.706, 8.75, 23.656], [2.04, 8.016, 18.022], [5.455, 9.065, 21.832], [8.954, 1.096, 21.642], [5.456, 7.599, 23.228], [1.948, 1.359, 19.506], [9.005, 1.438, 19.528], [1.952, 2.345, 23.228], [3.771, 3.913, 18.368], [7.199, 3.494, 23.651], [1.953, 6.616, 19.535], [8.914, 6.759, 19.546], [10.741, 3.954, 18.328], [8.957, 7.599, 23.228], [2.721, 9.445, 15.273], [7.202, 4.933, 22.127], [3.703, 4.934, 22.134], [5.409, 6.605, 19.556], [5.674, 2.401, 14.967], [1.955, 7.601, 23.233], [10.702, 1.054, 23.599], [5.48, 2.758, 18.011], [3.659, -0.06, 20.026], [3.805, 4.122, 16.238], [10.704, 4.937, 22.134], [8.958, 6.345, 21.646], [3.674, 9.182, 18.45], [10.638, -0.033, 19.884], [7.312, -0.046, 19.796], [8.955, 3.819, 21.841], [8.958, 9.068, 21.836], [7.099, 7.74, 19.781], [3.704, 6.306, 23.604], [2.032, 0.023, 17.987], [3.7, 1.052, 23.589], [1.953, 3.82, 21.846], [7.207, 6.303, 23.599], [6.978, 9.14, 18.249], [5.421, 5.249, 18.12], [5.45, 3.816, 21.836], [8.952, 2.347, 23.228], [10.702, 3.496, 23.66], [5.472, 1.366, 19.521], [3.719, 2.44, 19.792], [1.95, 6.348, 21.65], [5.598, 1.851, 13.006], [10.768, 8.776, 16.163], [1.298, 9.417, 10.573], [0.789, 8.474, 13.675], [5.254, 4.221, 14.928], [3.763, 3.804, 13.688], [8.953, 5.188, 15.951], [2.533, 2.581, 12.806], [3.923, 0.8, 13.644], [1.961, 2.82, 18.018], [1.995, 5.065, 15.889], [8.864, 8.32, 18.134], [9.465, 8.038, 13.518], [3.115, 0.832, 15.334], [9.41, 0.426, 17.576], [8.304, 0.904, 16.066], [10.699, 4.289, 16.201], [5.315, -0.004, 18.057], [9.331, 6.455, 14.463], [1.686, 1.718, 14.543], [7.23, 4.295, 16.207], [2.066, 6.876, 15.29]]}, "run_times": ["melt and quench of 2 cells with the learned potential PET-MAD, 64 runs (166 atoms): 2,055 to 4,814 s each on 4 vCPUs (AMD EPYC, Intel Xeon).", "r²SCAN relaxation, 128 runs (166 atoms): 116 to 928 s each on 16 vCPUs (AMD EPYC, Intel Xeon).", "HSE06 single point, 4 runs (166 atoms): 445 to 542 s each on 16 vCPUs (AMD EPYC)."]}